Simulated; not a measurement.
{"formula": "FeTa2F12", "space_group": "P-1", "property": "phonon spectrum", "method": {"name": "harmonic phonons by finite displacements in r²SCAN+U+rVV10", "program": "The DFT code for the forces and phonopy 4.13 for the interpolation, with our own scripts for the force constants and sums", "known_error": "In our tests of r²SCAN on magnetic insulators, mostly with a U, the highest optical frequency at Γ, without any longitudinal shift, was typically 1% from the measured one and at worst 35% (17 crystals), and the entropy, which lacks the spins' part, up to 22% too low (4)."}, "notes": ["The force constants are from frozen waves at 12 distinct wavevectors, on a superlattice that is at least 10 Å across.", "The LO–TO splitting is from Born charges and ε∞ found by perturbation theory with PBEsol+U, on the crystal as relaxed in PBEsol+U, with a U of 3.5 eV on Fe, so the longitudinal modes and the highest frequency are less sure than the rest.", "The optical frequencies at Γ are without the shift of the longitudinal modes.", "The sums over the modes are given whether or not the crystal survives to each temperature, and leave out anharmonicity, thermal expansion and the spins' part.", "An instability between the calculated wavevectors could be missed, as could a weak one to a uniform strain.", "The Debye temperature is that of a Debye spectrum with the same mean frequency, and can lie far from the usual one, which rests on the sound waves.", "Wavevectors q are in the reciprocal axes of the conventional cell.", "The values leave out spin–orbit coupling.", "The remaining notes are on the crystal's structure and ground state.", "In our tests on five chlorides and bromides, the gap in r²SCAN with a U was up to 1.5 eV too narrow. We have tested no fluoride, whose gap may be several eV too narrow.", "r²SCAN+U+rVV10 can choose the wrong magnetic order, or give one to a crystal that really has none."], "caution": "Some of these results are doubtful; see the notes after them.", "values": {"has_imaginary_modes": false, "highest_frequency_cm-1": 740, "optical_frequencies_at_gamma_cm-1": [63, 67, 77, 89, 93, 102, 111, 120, 139, 143, 143, 153, 171, 173, 174, 184, 190, 195, 218, 223, 242, 245, 253, 268, 287, 300, 302, 313, 314, 340, 461, 490, 503, 517, 555, 625, 658, 661, 677, 682, 728, 734], "highest_longitudinal_frequency_at_gamma_cm-1": 739, "frequencies_at_zone_boundary_cm-1": {"q = (0, 0, 1/2)": [28, 30, 42, 51, 53, 61, 95, 100, 108, 114, 117, 131, 147, 152, 157, 161, 167, 180, 194, 196, 203, 218, 240, 241, 242, 251, 279, 280, 302, 307, 313, 314, 347, 461, 494, 503, 518, 622, 623, 658, 662, 682, 690, 734, 740], "q = (0, 1/2, 1/2)": [39, 51, 56, 64, 67, 79, 87, 99, 107, 109, 116, 136, 142, 145, 162, 163, 166, 178, 199, 203, 212, 214, 237, 237, 244, 249, 269, 280, 290, 301, 313, 325, 354, 471, 486, 523, 558, 558, 607, 669, 676, 685, 705, 725, 731], "q = (1/2, 1/2, 0)": [43, 51, 60, 66, 73, 81, 81, 97, 100, 104, 117, 126, 135, 151, 159, 161, 174, 184, 190, 197, 220, 222, 236, 245, 247, 259, 267, 268, 294, 302, 303, 322, 357, 467, 489, 518, 565, 568, 597, 665, 667, 683, 705, 729, 729], "q = (0, 1/2, 0)": [46, 50, 54, 54, 68, 78, 96, 100, 104, 110, 123, 124, 137, 153, 159, 160, 167, 182, 200, 205, 209, 215, 224, 238, 242, 261, 269, 271, 289, 306, 314, 325, 354, 468, 487, 524, 541, 571, 607, 668, 673, 684, 707, 728, 732], "q = (1/2, 0, 0)": [47, 54, 58, 59, 70, 72, 90, 91, 105, 111, 115, 116, 140, 145, 166, 173, 177, 180, 192, 205, 212, 214, 223, 241, 245, 257, 271, 278, 297, 299, 309, 319, 362, 484, 503, 518, 518, 571, 610, 661, 664, 701, 703, 727, 728], "q = (1/2, 1/2, 1/2)": [48, 52, 54, 63, 74, 80, 87, 98, 101, 109, 110, 128, 137, 151, 152, 169, 172, 180, 191, 206, 207, 220, 231, 245, 250, 251, 269, 278, 297, 298, 301, 322, 358, 467, 489, 518, 550, 584, 595, 664, 667, 680, 708, 725, 733], "q = (1/2, 0, 1/2)": [49, 52, 58, 64, 70, 75, 83, 94, 98, 106, 117, 131, 142, 147, 154, 165, 174, 187, 187, 206, 208, 223, 230, 244, 247, 256, 260, 276, 295, 302, 311, 320, 362, 486, 503, 514, 518, 567, 613, 662, 664, 699, 702, 727, 728]}, "dispersion_cm-1": {"(ζ, 0, 0)": {"ζ = 0": [0, 0, 0, 63, 67, 77, 90, 93, 103, 111, 120, 139, 143, 147, 153, 171, 173, 181, 188, 195, 211, 218, 225, 242, 246, 253, 269, 287, 302, 303, 313, 320, 344, 461, 503, 517, 541, 577, 625, 657, 662, 682, 722, 728, 734], "ζ = 1/4": [29, 33, 47, 61, 69, 72, 90, 93, 102, 112, 120, 131, 141, 152, 155, 166, 174, 179, 189, 206, 211, 223, 228, 230, 252, 259, 265, 286, 292, 301, 311, 319, 355, 473, 503, 516, 527, 572, 620, 660, 663, 685, 717, 727, 731], "ζ = 1/2": [47, 54, 58, 59, 70, 72, 90, 91, 105, 111, 115, 116, 140, 145, 166, 173, 177, 180, 192, 205, 212, 214, 223, 241, 245, 257, 271, 278, 297, 299, 309, 319, 362, 484, 503, 518, 518, 571, 610, 661, 664, 701, 703, 727, 728]}, "(0, ζ, 0)": {"ζ = 0": [0, 0, 0, 63, 67, 77, 90, 93, 104, 111, 120, 139, 143, 143, 153, 171, 173, 177, 186, 195, 218, 218, 229, 242, 246, 253, 272, 287, 302, 304, 313, 316, 340, 461, 497, 503, 545, 585, 625, 657, 674, 682, 708, 733, 734], "ζ = 1/4*": [33, 34, 52, 61, 67, 71, 92, 94, 107, 109, 118, 139, 140, 146, 154, 164, 169, 178, 193, 205, 214, 219, 227, 231, 246, 261, 267, 278, 295, 306, 315, 321, 346, 465, 490, 514, 543, 578, 616, 664, 673, 682, 708, 731, 732], "ζ = 1/2": [46, 50, 54, 54, 68, 78, 96, 100, 104, 110, 123, 124, 137, 153, 159, 160, 167, 182, 200, 205, 209, 215, 224, 238, 242, 261, 269, 271, 289, 306, 314, 325, 354, 468, 487, 524, 541, 571, 607, 668, 673, 684, 707, 728, 732]}, "(0, 0, ζ)": {"ζ = 0": [0, 0, 0, 63, 67, 77, 91, 93, 102, 111, 120, 143, 143, 146, 153, 171, 173, 176, 185, 195, 202, 218, 236, 242, 248, 253, 269, 287, 302, 306, 313, 314, 346, 461, 494, 503, 518, 625, 627, 657, 663, 682, 687, 734, 738], "ζ = 1/4*": [18, 18, 26, 59, 63, 68, 94, 101, 101, 110, 120, 137, 145, 150, 152, 168, 170, 178, 188, 199, 202, 218, 237, 241, 247, 252, 273, 284, 302, 307, 313, 314, 346, 461, 494, 503, 518, 623, 625, 658, 662, 682, 689, 734, 739], "ζ = 1/2": [28, 30, 42, 51, 53, 61, 95, 100, 108, 114, 117, 131, 147, 152, 157, 161, 167, 180, 194, 196, 203, 218, 240, 241, 242, 251, 279, 280, 302, 307, 313, 314, 347, 461, 494, 503, 518, 622, 623, 658, 662, 682, 690, 734, 740]}}, "density_of_states": {"bin_width_cm-1": 40, "percent_of_modes": [2, 11, 11, 9, 10, 10, 9, 8, 4, 0, 0, 2, 5, 2, 2, 2, 5, 4, 4]}, "mean_frequency_cm-1": 295, "mean_frequency_by_element_cm-1": {"Fe": 217, "Ta": 177, "F": 321}, "debye_temperature_of_the_mean_frequency_K": 565, "widest_gap_cm-1": 99, "branch_groups": [{"branches": 32, "range_cm-1": [0, 333], "kinetic_energy_percent": {"F": 76, "Ta": 16}}, {"branches": 1, "range_cm-1": [340, 362], "kinetic_energy_percent": {"F": 65, "Fe": 30}}, {"branches": 6, "range_cm-1": [461, 645], "kinetic_energy_percent": {"F": 93}}, {"branches": 6, "range_cm-1": [657, 740], "kinetic_energy_percent": {"F": 92}}], "zero_point_energy_meV_per_atom": 54.8, "vibrational_free_energy_meV_per_atom": {"50 K": 54, "100 K": 51, "200 K": 37, "298 K": 14, "600 K": -95, "1000 K": -296}, "vibrational_entropy_J_per_K_mol_atoms": {"50 K": 3.2, "100 K": 8.8, "200 K": 18.7, "298 K": 26.3, "600 K": 41.8, "1000 K": 54.0}, "isochoric_heat_capacity_J_per_K_mol_atoms": {"50 K": 5.4, "100 K": 11.1, "200 K": 17.3, "298 K": 20.4, "600 K": 23.5, "1000 K": 24.4}, "isochoric_specific_heat_at_298_K_J_per_g_K": 0.473, "mean_on_site_force_constant_N_per_m": {"Fe": 189, "Ta": 748, "F": 167}, "rms_displacement_along_one_axis_at_298_K_Å": null, "rms_displacement_along_one_axis_at_0_K_Å": null, "rms_displacement_by_axis_at_298_K_Å": null}, "structure": {"cell": {"a": 4.951, "b": 5.443, "c": 8.731, "alpha": 74.61, "beta": 90.15, "gamma": 63.06}, "sites": [["Fe", "1a", 0, 0, 0], ["Ta", "2i", 0.2586, 0.517, 0.7266], ["F", "2i", 0.0323, 0.2608, 0.4528], ["F", "2i", 0.0061, 0.7308, 0.8663], ["F", "2i", 0.0719, 0.2655, 0.7994], ["F", "2i", 0.4511, 0.742, 0.0688], ["F", "2i", 0.4515, 0.7441, 0.71], ["F", "2i", 0.4608, 0.7357, 0.3711]], "relaxed_in": "r²SCAN+U+rVV10 (U = 2.5 eV on Fe)", "starting_structure": "a guess, made by putting other elements into another crystal's structure, and relaxing or resizing it with learned potentials"}, "ground_state": {"method": "r²SCAN+U+rVV10", "program": "dft", "energy_above_hull_meV_per_atom": 0, "magnetic_order": "ferromagnetic", "kind_of_order_is_decided_in_this_method": false}, "notes_on_the_results": {"notes": ["No mode is imaginary at the wavevectors that were calculated. Between them the interpolation dips to 18i cm⁻¹ in a few modes, which is probably its own error. Calculated directly at q = (1/5, 1/5, −1/5), where it gave 17i, the lowest mode is 26 cm⁻¹.", "The zone's boundary is listed only where a wave doubles the cell. The softest mode there has 56% of its kinetic energy on Ta, 34% on F and 10% on Fe, and moves the atoms mostly along b. F moves furthest.", "The displacements are unsettled and may be far off, and the sums at 50 to 200 K are less sure than the rest, since they rest on the longest waves, which the interpolation makes too soft.", "The forces are those of its calculated ferromagnetic order at 0 K.", "The dispersion's lines are in the reciprocal axes of the conventional cell, and run from Γ up to the wave that doubles the primitive cell. A point with * is interpolated, which is least sure for the lowest branches, and can make a real mode imaginary. At ζ = 0 the longitudinal modes have their shift for that direction. Here the interpolation may well make the lowest modes too soft.", "The remaining notes are on the crystal's structure and ground state.", "The magnetic order is undecided, since the lowest states are too close to rank with confidence.", "The gap depends on the order: in r²SCAN+U+rVV10 and on the same k-points, another state, with opposed spins and no net moment, has a gap that is 0.05 eV wider."]}, "run_times": {"this_property": ["r²SCAN+U+rVV10 single point, 333 runs (spin-polarised): from 19 s (15 atoms, 96 k-points) to 7.2 min (60 atoms, 24 k-points) on 16 vCPUs, summing to 11 h.", "PBEsol+U single point, 4 runs (15 atoms, spin-polarised): from 8 s (24 k-points, light settings) to 24 s (60 k-points) on 4 vCPUs (AMD EPYC), summing to 63 s.", "PBEsol+U search for the lowest filling of the orbitals, 2 runs (15 atoms, spin-polarised, light settings): 9 s (12 k-points) and 45 s (18 k-points) on 4 vCPUs (AMD EPYC).", "PBEsol+U relaxation, 3 runs (15 atoms, spin-polarised): from 11 s (40 k-points, 2 steps) to 40 s (60 k-points, 14 steps) on 16 vCPUs (AMD EPYC), summing to 81 s.", "PBEsol+U single point with band energies, 2 runs (15 atoms, 168 k-points, spin-polarised): 17 s (bands at 28 k-points) and 20 s (bands at 134 k-points) on 16 vCPUs (AMD EPYC).", "PBEsol+U DFPT permittivity and Born charges with their ground state (15 atoms, 40 k-points, further k-points of its own for the field's response, spin-polarised): 99 s on 16 vCPUs (AMD EPYC).", "phonopy, phonon spectrum and thermal properties from given force constants (15 atoms): 25 s on 4 vCPUs (Intel Xeon).", "phonopy, phonon density of states from given force constants (15 atoms): 10 s on 4 vCPUs (Intel Xeon).", "phonopy, phonon dispersion from given force constants (15 atoms): 1 s on 4 vCPUs (Intel Xeon).", "Together these used 174 vCPU-hours."]}}